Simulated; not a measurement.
{"formula": "Ba3Ga3TaSi2O14", "space_group": "P321", "property": "lattice thermal conductivity", "of": {"temperature_K": 600}, "method": {"name": "the phonons' Boltzmann equation with three-phonon, four-phonon and isotope scattering, and wave-like tunnelling between branches, on forces from r²SCAN", "program": "The DFT code, phono3py 4.13 and FourPhonon 1.3, with our own scripts for the force constants", "known_error": "In our test of r²SCAN near 300 K on 7 crystals with such strongly damped phonons, it was typically a factor of 1.4 from the measured value, and mostly too low."}, "notes": ["The conductivity is a mean over directions, for the perfect lattice as it is at 0 K, whether or not that survives to this temperature.", "The force constants were fitted to the forces in 62 randomly displaced supercells, with Born charges found by perturbation theory with r²SCAN.", "The strongest bonds set the cubic forces' share, which says little of a loosely held atom.", "The carriers' medians are weighted by the heat that each mode carries, and that of the free path needn't be the product of the other two. These medians follow whichever modes still carry the heat, so more scattering can raise them.", "Branches are counted from the lowest at each wavevector.", "The phonons' mesh has 225 wavevectors, and a listed mode's share of the heat is that of all its equivalent wavevectors together. The modes nearest Γ also stand for the longer waves that the mesh misses, so their shares, and those of the lowest frequencies, depend on the mesh. The four-phonon rates are sampled at random, so the lifetime and share of a mode that is scattered mostly that way can be far off.", "Tunnelling between branches is in the conductivity, and is left out of the shares of the heat and of the medians.", "The grains' walls are taken to scatter every phonon. The values by axis within one grain have the bulk crystal's tunnelling.", "An element's sites are numbered in the order in which the structure lists them.", "Wavevectors q are in the reciprocal axes of the conventional cell.", "The values leave out spin–orbit coupling.", "The remaining notes are on the crystal's structure and ground state.", "In a wide-gap oxide of Ti, V, Nb, Ta, Mo or W, the gap in r²SCAN is typically 0 to 15% below the measured edge of absorption, by our tests."], "caution": "Some of these results are doubtful; see the notes after them.", "values": {"conductivity_W_per_m_K": 1.7, "conductivity_by_axis_W_per_m_K": {"a": 1.5, "b": 1.5, "c": 2.0}, "isotopically_pure_conductivity_W_per_m_K": 1.7, "conductivity_in_100_nm_grains_W_per_m_K": 1.4, "conductivity_by_axis_within_one_100_nm_grain_W_per_m_K": {"a": 1.3, "b": 1.3, "c": 1.7}, "frequency_below_which_heat_is_carried_in_100_nm_grains_cm-1": {"50%": 48, "90%": 209}, "percent_of_heat_by_the_lowest_three_branches_in_100_nm_grains": 76, "lattice_thermal_diffusivity_mm2_per_s": 0.64, "isochoric_heat_capacity_MJ_per_m3_K": 2.64, "heat_carriers": {"median_free_path_nm": 20, "median_speed_km_per_s": 2.6, "median_lifetime_ps": 6.3, "percent_of_heat_capacity_that_carries_half_the_heat": 0.41}, "frequency_below_which_heat_is_carried_cm-1": {"50%": 45, "90%": 170}, "percent_of_heat_by_frequency_cm-1": {"0 to 50": 61, "50 to 100": 24, "100 to 150": 4, "150 to 200": 3, "200 to 250": 3, "250 to 300": 1, "over 300": 5}, "percent_of_heat_by_branch": {"1": 30, "2": 30, "3": 22, "4": 1, "5": 1, "6": 1, "7 to 69": 16}, "modes_that_carry_the_most_heat": [{"branch": 1, "at": "q = (1/5, 0, 0)", "equivalent_wavevectors": 6, "frequency_cm-1": 25, "speed_km_per_s": 2.6, "lifetime_ps": 21, "percent_of_heat": 8.4}, {"branch": 3, "at": "q = (1/5, 0, 0)", "equivalent_wavevectors": 6, "frequency_cm-1": 45, "speed_km_per_s": 4.4, "lifetime_ps": 6.3, "percent_of_heat": 6.8}, {"branch": 2, "at": "q = (1/5, 0, 0)", "equivalent_wavevectors": 6, "frequency_cm-1": 29, "speed_km_per_s": 3.0, "lifetime_ps": 12, "percent_of_heat": 6.2}, {"branch": 3, "at": "q = (0, 0, 1/9)", "equivalent_wavevectors": 2, "frequency_cm-1": 39, "speed_km_per_s": 5.4, "lifetime_ps": 12, "percent_of_heat": 5.1}, {"branch": 2, "at": "q = (0, 1/5, 1/9)", "equivalent_wavevectors": 6, "frequency_cm-1": 32, "speed_km_per_s": 2.6, "lifetime_ps": 14, "percent_of_heat": 4.4}, {"branch": 1, "at": "q = (0, 1/5, 1/9)", "equivalent_wavevectors": 6, "frequency_cm-1": 31, "speed_km_per_s": 2.4, "lifetime_ps": 16, "percent_of_heat": 4.2}, {"branch": 3, "at": "q = (0, 1/5, 1/9)", "equivalent_wavevectors": 6, "frequency_cm-1": 61, "speed_km_per_s": 4.4, "lifetime_ps": 4.8, "percent_of_heat": 4.2}, {"branch": 1, "at": "q = (1/5, 0, 1/9)", "equivalent_wavevectors": 6, "frequency_cm-1": 31, "speed_km_per_s": 2.5, "lifetime_ps": 12, "percent_of_heat": 3.5}], "heat_capacity_weighted_anharmonic_linewidth_percent_of_frequency": 5.3, "cubic_forces_at_classical_thermal_displacements_percent_of_harmonic": 22, "four_phonon_percent_of_heat_carrying_phonons_scattering": 15, "tunnelling_percent_of_conductivity": 32}, "structure": {"cell": {"a": 8.538, "c": 5.195}, "sites": [["Ba", "3e", 0.4311, 0, 0], ["Ga", "3f", 0.7441, 0, 0.5], ["Ta", "1a", 0, 0, 0], ["Si", "2d", "1/3", "2/3", 0.4808], ["O", "2d", "1/3", "2/3", 0.7878], ["O", "6g", 0.1074, 0.2171, 0.7741], ["O", "6g", 0.176, 0.7014, 0.3553]], "relaxed_in": "r²SCAN", "starting_structure": "a measured one from the Crystallography Open Database"}, "ground_state": {"method": "r²SCAN", "program": "dft", "energy_above_hull_meV_per_atom": 0, "magnetic_order": "none"}, "notes_on_the_results": {"notes": ["The conductivity would be 13% higher without four-phonon scattering, and unchanged in the relaxation-time approximation.", "Our own correction for the longest sound waves, which phono3py's mesh samples poorly, gives 14% of the conductivity.", "Tunnelling isn't calculated again for the mean values without four-phonon scattering, with one isotope of each element and in grains, but is held at 0.54 W/(m K).", "By the fitted force constants, the lowest optical mode at Γ is 82 cm⁻¹, with 42% of its kinetic energy on O (34% on O3), 39% on Ba and 11% on Ta; and the lowest mode of the waves that double the cell, at M, is 53 cm⁻¹, with 39% of its kinetic energy on Ta, 32% on O (26% on O2) and 18% on Ga.", "At 600 K its phonons are strongly damped. Heat then also shifts their frequencies, which is left out, and can change the value by a third or more.", "A separate calculation of its harmonic spectrum, by frozen waves, found no imaginary mode at its own wavevectors."]}, "run_times": {"this_property": ["Drawing of randomly displaced supercells: 2 s on 4 vCPUs (AMD EPYC).", "r²SCAN single point, 66 runs: from 9 s (69 atoms, 4 k-points) to 37 s (115 atoms, 6 k-points) on 16 vCPUs (AMD EPYC), summing to 17 min.", "r²SCAN DFPT permittivity and Born charges with their ground state (23 atoms, 36 k-points, further k-points of its own for the field's response): 25 s on 16 vCPUs (AMD EPYC).", "phono3py and FourPhonon, phonon Boltzmann transport with three-phonon scattering and randomly sampled four-phonon processes, after a fit of force constants to given forces (23 atoms, 225 three-phonon q-points): 3.5 min on 16 vCPUs (Intel Xeon).", "Together these used 5.7 vCPU-hours."]}}